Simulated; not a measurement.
{"formula": "C11H12O5", "space_group": "Cc", "property": "orbital make-up of the electronic states", "method": {"name": "r²SCAN+rVV10, with Löwdin's projections of the states", "program": "our DFT code", "known_error": "In our tests on 61 crystals, our DFT code and VASP agreed within 0.05 eV on a centre and 1 point on a share nine times in ten, but another choice of orbitals often changes a share by 10 to 60% of itself, and typically moves a centre by 0.1 eV, or by 0.3 for an early metal's d and 0.7 for a metal's p."}, "notes": ["Our DFT code projects the states on free atoms' orbitals, made orthogonal by Löwdin's method, and our own script averages over energy, so counts and shares are approximate.", "A shell's centre is the mean energy of the middle 80% of its filled states, over all its element's atoms, and its marks are the means around their 10% and 90% points. Its count includes its share of the bonds, so a formally empty shell has one too.", "What a shell has below the lowest energy that is counted, as in the 2s bands of N, O and F, is left out, so its count can be short.", "Energies are from the valence-band top, and states are counted down to −12 eV. A shell may have gaps between its marks, so its centre is a mean and needn't be a level. Weight in a distant band can pull a mark far out, and the centre too.", "The shares of the highest filled and the lowest empty state are means over any states that are degenerate with them. Those within 0.3 eV can differ, since a flatter band nearby can outweigh that state.", "The rest of the states lies in shells that aren't named, such as most elements' outer s, or in no orbital, as between the atoms.", "The remaining notes are on the crystal's structure and ground state.", "In a crystal of molecules, the gap in r²SCAN+rVV10 was typically 35 to 45% narrower than by G₀W₀ in our tests."], "structure": {"cell": {"a": 6.028, "b": 12.18, "c": 13.332, "beta": 92.59}, "sites": [["C", "4a", 0, 0.0033, 0], ["C", "4a", 0.0095, 0.1314, 0.3605], ["C", "4a", 0.0481, 0.2772, 0.624], ["C", "4a", 0.1295, 0.4305, 0.2356], ["C", "4a", 0.1464, 0.1519, 0.9211], ["C", "4a", 0.2501, 0.1346, 0.3719], ["C", "4a", 0.2546, 0.0057, 0.5162], ["C", "4a", 0.3233, 0.0322, 0.6249], ["C", "4a", 0.3358, 0.1159, 0.993], ["C", "4a", 0.3548, 0.1874, 0.0844], ["C", "4a", 0.3616, 0.081, 0.4452], ["H", "4a", 0.041, 0.4136, 0.9527], ["H", "4a", 0.0587, 0.2261, 0.6903], ["H", "4a", 0.0558, 0.3586, 0.2696], ["H", "4a", 0.0976, 0.5045, 0.2784], ["H", "4a", 0.1294, 0.2404, 0.9162], ["H", "4a", 0.1629, 0.1174, 0.8459], ["H", "4a", 0.2041, 0.2995, 0.5916], ["H", "4a", 0.1995, 0.2085, 0.1186], ["H", "4a", 0.3071, 0.4202, 0.2281], ["H", "4a", 0.3333, 0.1838, 0.3174], ["H", "4a", 0.4125, 0.489, 0.0683], ["H", "4a", 0.4957, 0.1123, 0.9576], ["O", "4a", 0.0382, 0.4434, 0.1339], ["O", "4a", 0.2011, 0.0263, 0.6941], ["O", "4a", 0.4012, 0.3185, 0.7966], ["O", "4a", 0.3985, 0.4267, 0.9286], ["O", "4a", 0.4519, 0.3906, 0.4663]], "relaxed_in": "r²SCAN+rVV10", "starting_structure": "a measured one from the Crystallography Open Database"}, "values": {"filled_shells": {"C 2p": {"electrons_per_atom": 2.6, "centre_eV": -4.63, "lower_mark_eV": -8.9, "upper_mark_eV": -0.9}, "H 1s": {"electrons_per_atom": 0.7, "centre_eV": -4.92, "lower_mark_eV": -9.2, "upper_mark_eV": -1.9}, "O 2p": {"electrons_per_atom": 4.4, "centre_eV": -3.4, "lower_mark_eV": -7.6, "upper_mark_eV": -0.6}}, "shares_within_0.3_eV_of_the_valence_band_top_percent": {"C 2p": 61, "O 2p": 35, "H 1s": 3, "the rest": 2}, "shares_within_0.3_eV_of_the_conduction_band_bottom_percent": {"C 2p": 74, "O 2p": 20, "H 1s": 1, "the rest": 5}, "shares_of_the_highest_filled_state_percent": {"C 2p": 70, "O 2p": 27, "H 1s": 2, "the rest": 1}, "shares_of_the_lowest_empty_state_percent": {"C 2p": 73, "O 2p": 21, "H 1s": 1, "the rest": 5}}, "ground_state": {"method": "r²SCAN+rVV10", "program": "our DFT code", "energy_above_hull_meV_per_atom": 268, "magnetic_order": "none"}, "notes_on_the_results": {"notes": ["The remaining notes are on the crystal's structure and ground state.", "Its volume ends 6% smaller than in the measured structure from which it began. The calculation leaves out thermal and zero-point expansion."]}, "run_times": {"this_property": ["Our DFT code, r²SCAN+rVV10 single point with density of states (56 atoms, 75 k-points, 605-point k-mesh for the density of states): 5.1 min on 16 vCPUs (Intel Xeon)."]}}